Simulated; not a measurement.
{"material": "I4/mcm Zr₂Si(101) on Cmcm Zr₃AlN(021)", "family": "joints between two conductors", "design": {"substrate": "Zr3AlN", "film": "Zr2Si", "fit": 1}, "method": "One abrupt interface between two stoichiometric slabs in vacuum, at 0 K, with the film strained to the substrate. Indices are on the axes of each space group's standard setting. Each crystal was relaxed beforehand in r²SCAN+rVV10 in VASP. The learned potential PET-MAD ranked its faces and endings, and with D3 chose the arrangement, and but for magnetic metals and some other magnets set the film's thinning and inner displacements and each slab's far face, which DFT holds as they are. r²SCAN+rVV10 in our DFT code (PAW, 480 eV, dipole correction) relaxed up to 6 Å on each side of the interface, and the same atoms of each slab alone, for up to three pairs of endings. The values are those of the pair with the highest work of separation less the cost of its two cuts, which is the potential's less what the bare slabs gain in DFT.", "check_against_measurements": {"summary": "The works were compared with published values for 30 pairs. The 6 pairs of solid elements, whose values rest on estimated surface energies, were 0.27 J/m² off (root mean square), but the 24 of a metal on a carbide, nitride or boride, mostly measured as liquid drops and then raised by 28% (the median by which the solid metals' calculated surface energies exceed their liquids' measured surface tensions), were 1.3 J/m² too high on average, and their differences hardly beat predicting none (1.15 against 1.26 J/m²). The work functions of 41 faces, nearly all of elements, were 0.31 eV off, and 0.11 eV too low on average. Works between other compounds, and the distance, are unchecked. About a fifth of the library was added after this comparison: most of its magnets, ordered alloys and semimetals, every crystal of over 24 atoms, and those with Pr, Nd or a noble gas.", "properties": {"work of separation": {"bar": "missed, with an error in a change of 1.18 J/m², against a bar of 0.45 and 1.44 for predicting no change", "least_change_taken_as_resolved": "1.45 J/m²"}, "contact potential": {"bar": "missed, with an error in a change of 0.41 eV, against a bar of 0.30 and 0.82 for predicting no change", "least_change_taken_as_resolved": "0.45 eV"}}}, "warnings": ["Nothing tests how far the two crystals would react in time, or whether this interface could be grown. Other faces, endings or oxygen contents can give very different values."], "caution": "Some of these results are doubtful; see the notes after them.", "substrate": {"formula": "Zr3AlN", "space_group": "Cmcm", "lattice_lengths_A": [3.361, 11.527, 8.983], "face": "(021)", "cells_in_the_ending": 1, "outer_planes_before_relaxing": "Zr, Zr₂Al at 0.6 Å, N at 1.6 Å, Zr₂Al at 2.7 Å", "on_the_relaxed_bare_face": "each element's outermost atom lies at a depth of 0.0 Å for Zr, 0.3 Å for Al and 1.5 Å for N", "bare_work_function_eV": 4.07}, "film": {"formula": "Zr2Si", "space_group": "I4/mcm", "lattice_lengths_A": [6.619, 6.619, 5.284], "face": "(101)", "cells_in_the_ending": 1, "outer_planes_before_relaxing": "Zr, Si at 0.4 Å, Zr at 0.8 Å, Zr at 2.1 Å", "on_the_relaxed_bare_face": "each element's outermost atom lies at a depth of 0.0 Å for Zr and 0.2 Å for Si", "note": "The lattice lengths are the unstrained crystal's, and the bare levels the strained film's.", "bare_work_function_eV": 3.34}, "fit": "5 cells of Zr₂Si(101) on 4 of Zr₃AlN(021), with [13-1] along [1-12], in 143.5 Å² and 210 atoms; the film is strained by +2.4% and −0.1% in the plane and −0.3% along its normal", "values": {"work_of_separation_J_per_m2": 3.3, "shortest_distance_across_A": 2.48, "contact_potential_eV": -0.73}, "standard_errors": {}, "definitions": {"work_of_separation_J_per_m2": "The energy to part the interface into two relaxed slabs, with the film still strained.", "shortest_distance_across_A": "The shortest distance between an atom of the substrate and one of the film.", "contact_potential_eV": "The film's work function less the substrate's, on the bare faces that join."}, "search": ["the learned potential PET-MAD, with D3's dispersion, relaxed 48 placings of 3 pairs of endings, and has a work of separation of 3.43 J/m² for this one", "Zr₃AlN ends, before relaxing and in one cell of its face, in Zr, Zr₂Al at 0.6 Å, N at 1.6 Å, Zr₂Al at 2.7 Å", "Zr₂Si ends, before relaxing and in one cell of its face, in Zr, Si at 0.4 Å, Zr at 0.8 Å, Zr at 2.1 Å"], "other_endings": ["in the same DFT with Zr₃AlN ending in N, Zr₂Al at 1.1 Å, Zr at 1.6 Å, N at 2.4 Å, which ranks 0.44 J/m² behind: contact potential −0.91 eV and work of separation 2.89 J/m², with a bare work function of 4.26 eV for Zr₃AlN and Si–N nearest across (its joined cell's furthest atom, of Zr, moved 1.37 Å; less sure, for a rearranged joined cell)", "in the same DFT with Zr₃AlN ending in N, Zr at 0.8 Å, Zr₂Al at 1.3 Å, N at 2.4 Å, which ranks 0.46 J/m² behind: contact potential −1.09 eV and work of separation 2.84 J/m², with a bare work function of 4.43 eV for Zr₃AlN and Si–N nearest across (its joined cell's furthest atom, of Al, moved 0.81 Å)"], "bonding": "shortest distance across 2.48 Å (Si–Al, the film's atom first); contacts within 1.17 times their covalent radii and 0.7 Å of both atoms' shortest: Si–Al 2.1 per nm² at 2.48–2.66 Å, Zr–Zr 13.9 per nm² at 2.59–3.56 Å, Si–Zr 7.0 per nm² at 2.72–3.09 Å, Zr–Al 8.4 per nm² at 2.80–3.21 Å", "structure": {"cell_A": [[-1.681, 10.673, 0.0], [-13.445, 0.0, 0.0], [0.0, 0.0, 40.32]], "symbols": "N Zr Al Zr Zr N Zr Zr Al Zr N Zr Al Zr Zr N Zr Zr Al Zr N Zr Al Zr Zr N Zr Zr Al Zr N Zr Al Zr Zr N Zr Zr Al Zr N Zr Al Zr Zr N Zr Zr Al Zr N Zr Al Zr Zr N Zr Zr Al Zr N Zr Al Zr Zr N Zr Zr Al Zr N Zr Al Zr Zr N Zr Zr Al Zr N Zr Al Zr Zr N Zr Zr Al Zr N Zr Al Zr Zr N Zr Zr Al Zr N Zr Al Zr Zr N Zr Zr Al Zr N Zr Al Zr Zr N Zr Zr Al Zr Zr Si Zr Zr Si Zr Zr Si Zr Zr Si Zr Zr Si Zr Zr Si Zr Zr Si Zr Zr Si Zr Zr Si Zr Zr Si Zr Zr Si Zr Zr Si Zr Zr Si Zr Zr Si Zr Zr Si Zr Zr Si Zr Zr Si Zr Zr Si Zr Zr Si Zr Zr Si Zr Zr Si Zr Zr Si Zr Zr Si Zr Zr Si Zr Zr Si Zr Zr Si Zr Zr Si Zr Zr Si Zr Zr Si Zr Zr Si Zr", "substrate_atoms": 120, "positions_from_the_learned_potential_A": [[-8.4, 7.9, 7.22], [-8.41, 5.91, 7.63], [-8.4, 0.97, 8.04], [-6.72, 3.3, 8.38], [-6.72, 8.61, 8.14], [-8.41, 4.42, 9.36], [-6.72, 0.21, 10.29], [-6.73, 5.58, 10.32], [-8.4, 7.92, 10.53], [-8.4, 2.84, 11.0], [-8.4, 0.66, 11.73], [-6.72, 9.17, 12.51], [-6.72, 4.1, 12.92], [-8.4, 6.45, 13.13], [-6.72, 1.14, 13.17], [-6.72, 7.56, 14.16], [-8.4, 3.31, 15.15], [-8.4, 8.67, 15.18], [-8.4, 0.35, 15.4], [-6.68, 5.97, 15.82], [-6.69, 3.81, 16.62], [-6.78, 1.63, 17.26], [-8.25, 7.19, 17.86], [-6.7, 9.56, 17.81], [-8.38, 4.29, 18.04], [-10.08, 0.03, 18.94], [-6.6, 6.42, 20.38], [-8.37, 0.87, 20.28], [-6.89, 3.46, 20.46], [-8.25, 9.04, 20.33], [-5.04, 7.9, 7.22], [-5.05, 5.91, 7.63], [-5.04, 0.97, 8.04], [-3.36, 3.3, 8.38], [-3.36, 8.61, 8.14], [-5.04, 4.42, 9.36], [-3.36, 0.21, 10.29], [-3.36, 5.58, 10.32], [-5.04, 7.92, 10.53], [-5.04, 2.84, 11.0], [-5.04, 0.66, 11.73], [-3.36, 9.17, 12.51], [-3.36, 4.1, 12.92], [-5.04, 6.45, 13.13], [-3.36, 1.14, 13.17], [-3.36, 7.56, 14.16], [-5.04, 3.31, 15.15], [-5.04, 8.67, 15.18], [-5.04, 0.35, 15.4], [-3.37, 5.96, 15.87], [-3.36, 3.79, 16.63], [-3.35, 1.6, 17.17], [-5.02, 7.14, 17.96], [-3.33, 9.56, 17.88], [-5.04, 4.18, 18.13], [-6.76, 0.04, 18.82], [-3.26, 6.15, 20.13], [-5.07, 1.17, 19.65], [-3.67, 3.05, 21.27], [-5.07, 9.21, 20.31], [-1.68, 7.9, 7.22], [-1.69, 5.91, 7.63], [-1.68, 0.97, 8.04], [-13.44, 3.3, 8.38], [-13.45, 8.61, 8.14], [-1.68, 4.42, 9.36], [-13.44, 0.21, 10.29], [-13.45, 5.58, 10.32], [-1.68, 7.92, 10.53], [-1.68, 2.84, 11.0], [-1.68, 0.66, 11.73], [-13.44, 9.17, 12.51], [-13.44, 4.1, 12.92], [-1.68, 6.45, 13.13], [-13.44, 1.14, 13.17], [-13.44, 7.56, 14.16], [-1.68, 3.31, 15.15], [-1.68, 8.67, 15.18], [-1.68, 0.35, 15.4], [-13.47, 5.94, 15.86], [-13.46, 3.78, 16.65], [-13.42, 1.6, 17.29], [-1.73, 7.15, 17.88], [-13.49, 9.56, 17.95], [-1.71, 4.12, 18.15], [-3.32, 0.1, 18.77], [-13.44, 6.5, 20.04], [-1.71, 1.19, 19.87], [-11.8, 4.57, 21.31], [-1.91, 9.11, 20.72], [-11.77, 7.9, 7.22], [-11.77, 5.91, 7.63], [-11.76, 0.97, 8.04], [-10.08, 3.3, 8.38], [-10.08, 8.61, 8.14], [-11.77, 4.42, 9.36], [-10.08, 0.21, 10.29], [-10.09, 5.58, 10.32], [-11.77, 7.92, 10.53], [-11.76, 2.84, 11.0], [-11.76, 0.66, 11.73], [-10.08, 9.17, 12.51], [-10.08, 4.1, 12.92], [-11.76, 6.45, 13.13], [-10.08, 1.14, 13.17], [-10.08, 7.56, 14.16], [-11.76, 3.31, 15.15], [-11.76, 8.67, 15.18], [-11.76, 0.35, 15.4], [-10.08, 5.99, 15.89], [-10.1, 3.81, 16.62], [-10.07, 1.63, 17.38], [-11.84, 7.21, 17.78], [-10.07, 9.56, 17.87], [-11.78, 4.2, 18.15], [-0.01, 0.02, 18.97], [-10.12, 6.45, 19.86], [-11.77, 1.08, 20.04], [-9.8, 3.32, 20.28], [-11.58, 8.91, 20.32], [-7.32, 0.27, 33.1], [-13.5, 0.69, 32.89], [-10.68, 1.12, 32.41], [-11.18, 9.33, 31.21], [-8.35, 9.67, 30.79], [-14.44, 10.14, 30.44], [-10.6, 1.08, 29.13], [-9.99, 10.08, 28.75], [-12.2, 8.31, 28.37], [-14.45, 10.15, 27.1], [-11.62, 10.51, 26.7], [-9.34, 8.83, 26.3], [-12.16, 8.28, 25.03], [-11.54, 0.28, 24.77], [-8.74, 0.57, 24.26], [-9.44, 8.78, 22.99], [-13.38, 0.81, 22.33], [-12.85, 9.67, 22.5], [-5.64, 6.67, 33.1], [-11.82, 7.09, 32.89], [-9.0, 7.53, 32.41], [-7.82, 5.06, 31.21], [-4.99, 5.4, 30.79], [-11.08, 5.87, 30.44], [-8.92, 7.49, 29.13], [-6.63, 5.81, 28.75], [-8.84, 4.04, 28.37], [-11.08, 5.87, 27.06], [-8.26, 6.23, 26.69], [-5.96, 4.56, 26.33], [-8.81, 4.01, 24.98], [-9.86, 6.59, 24.63], [-7.05, 6.98, 24.26], [-5.86, 4.51, 22.97], [-11.57, 7.01, 22.38], [-8.97, 5.36, 22.26], [-2.28, 2.4, 33.1], [-8.46, 2.82, 32.89], [-5.64, 3.26, 32.41], [-4.46, 0.79, 31.21], [-1.63, 1.13, 30.79], [-7.72, 1.6, 30.44], [-5.56, 3.22, 29.13], [-3.27, 1.54, 28.75], [-7.15, 10.44, 28.37], [-7.73, 1.6, 27.08], [-4.89, 1.96, 26.71], [-2.58, 0.33, 26.3], [-7.17, 10.42, 25.02], [-6.52, 2.37, 24.67], [-3.69, 2.74, 24.3], [-2.67, 0.31, 22.86], [-8.15, 2.7, 22.57], [-5.84, 1.08, 22.36], [-14.04, 8.81, 33.1], [-6.78, 9.22, 32.89], [-3.96, 9.66, 32.41], [-2.78, 7.19, 31.21], [-13.39, 7.53, 30.79], [-6.04, 8.0, 30.44], [-3.88, 9.62, 29.13], [-1.59, 7.95, 28.75], [-3.79, 6.17, 28.37], [-6.05, 8.01, 27.09], [-3.21, 8.4, 26.7], [-14.36, 6.71, 26.3], [-3.79, 6.17, 25.11], [-4.85, 8.82, 24.72], [-2.04, 9.23, 24.26], [-14.41, 6.76, 22.92], [-6.57, 9.12, 22.58], [-4.21, 7.48, 22.5], [-10.68, 4.54, 33.1], [-3.42, 4.96, 32.89], [-14.04, 5.39, 32.41], [-12.86, 2.93, 31.21], [-10.03, 3.26, 30.79], [-2.68, 3.73, 30.44], [-13.96, 5.35, 29.13], [-11.67, 3.68, 28.75], [-0.43, 1.9, 28.37], [-2.67, 3.74, 27.06], [-13.28, 4.1, 26.67], [-10.98, 2.46, 26.31], [-0.42, 1.92, 24.92], [-1.47, 4.52, 24.58], [-12.11, 4.88, 24.22], [-10.96, 2.35, 22.92], [-3.09, 4.99, 22.7], [-0.83, 3.43, 22.06]], "relaxed_positions_A": [[-8.4, 7.9, 7.22], [-8.41, 5.91, 7.63], [-8.4, 0.97, 8.04], [-6.72, 3.3, 8.38], [-6.72, 8.61, 8.14], [-8.41, 4.42, 9.36], [-6.72, 0.21, 10.29], [-6.73, 5.58, 10.32], [-8.4, 7.92, 10.53], [-8.4, 2.84, 11.0], [-8.4, 0.66, 11.73], [-6.72, 9.17, 12.51], [-6.72, 4.1, 12.92], [-8.4, 6.45, 13.13], [-6.72, 1.14, 13.17], [-6.72, 7.56, 14.16], [-8.4, 3.31, 15.15], [-8.4, 8.67, 15.18], [-8.4, 0.35, 15.4], [-6.69, 5.95, 15.81], [-6.7, 3.8, 16.61], [-6.78, 1.62, 17.28], [-8.24, 7.18, 17.87], [-6.71, 9.56, 17.81], [-8.38, 4.26, 18.04], [-10.09, 0.01, 18.94], [-6.6, 6.44, 20.4], [-8.38, 0.89, 20.31], [-6.86, 3.47, 20.45], [-8.28, 9.03, 20.35], [-5.04, 7.9, 7.22], [-5.05, 5.91, 7.63], [-5.04, 0.97, 8.04], [-3.36, 3.3, 8.38], [-3.36, 8.61, 8.14], [-5.04, 4.42, 9.36], [-3.36, 0.21, 10.29], [-3.36, 5.58, 10.32], [-5.04, 7.92, 10.53], [-5.04, 2.84, 11.0], [-5.04, 0.66, 11.73], [-3.36, 9.17, 12.51], [-3.36, 4.1, 12.92], [-5.04, 6.45, 13.13], [-3.36, 1.14, 13.17], [-3.36, 7.56, 14.16], [-5.04, 3.31, 15.15], [-5.04, 8.67, 15.18], [-5.04, 0.35, 15.4], [-3.38, 5.95, 15.85], [-3.36, 3.78, 16.63], [-3.36, 1.59, 17.2], [-5.05, 7.15, 17.93], [-3.32, 9.55, 17.89], [-5.03, 4.19, 18.13], [-6.75, 0.03, 18.84], [-3.31, 6.2, 20.12], [-5.07, 1.17, 19.66], [-3.61, 3.03, 21.27], [-5.04, 9.19, 20.34], [-1.68, 7.9, 7.22], [-1.69, 5.91, 7.63], [-1.68, 0.97, 8.04], [-13.44, 3.3, 8.38], [-13.45, 8.61, 8.14], [-1.68, 4.42, 9.36], [-13.44, 0.21, 10.29], [-13.45, 5.58, 10.32], [-1.68, 7.92, 10.53], [-1.68, 2.84, 11.0], [-1.68, 0.66, 11.73], [-13.44, 9.17, 12.51], [-13.44, 4.1, 12.92], [-1.68, 6.45, 13.13], [-13.44, 1.14, 13.17], [-13.44, 7.56, 14.16], [-1.68, 3.31, 15.15], [-1.68, 8.67, 15.18], [-1.68, 0.35, 15.4], [-13.47, 5.93, 15.84], [-13.47, 3.77, 16.66], [-13.43, 1.59, 17.3], [-1.71, 7.15, 17.87], [-13.49, 9.57, 17.93], [-1.73, 4.13, 18.17], [-3.32, 0.06, 18.79], [-13.46, 6.47, 20.06], [-1.7, 1.18, 19.86], [-11.78, 4.6, 21.35], [-1.9, 9.11, 20.73], [-11.77, 7.9, 7.22], [-11.77, 5.91, 7.63], [-11.76, 0.97, 8.04], [-10.08, 3.3, 8.38], [-10.08, 8.61, 8.14], [-11.77, 4.42, 9.36], [-10.08, 0.21, 10.29], [-10.09, 5.58, 10.32], [-11.77, 7.92, 10.53], [-11.76, 2.84, 11.0], [-11.76, 0.66, 11.73], [-10.08, 9.17, 12.51], [-10.08, 4.1, 12.92], [-11.76, 6.45, 13.13], [-10.08, 1.14, 13.17], [-10.08, 7.56, 14.16], [-11.76, 3.31, 15.15], [-11.76, 8.67, 15.18], [-11.76, 0.35, 15.4], [-10.08, 5.97, 15.88], [-10.11, 3.79, 16.63], [-10.07, 1.62, 17.37], [-11.86, 7.21, 17.79], [-10.07, 9.56, 17.88], [-11.8, 4.19, 18.16], [0.0, -0.0, 18.98], [-10.14, 6.43, 19.85], [-11.75, 1.07, 20.03], [-9.8, 3.34, 20.31], [-11.6, 8.9, 20.34], [-7.27, 0.27, 33.12], [-13.46, 0.68, 32.9], [-10.63, 1.12, 32.43], [-11.14, 9.33, 31.23], [-8.3, 9.67, 30.81], [-14.39, 10.14, 30.45], [-10.55, 1.08, 29.15], [-9.94, 10.08, 28.76], [-12.15, 8.31, 28.38], [-14.43, 10.17, 27.1], [-11.59, 10.52, 26.71], [-9.3, 8.85, 26.3], [-12.14, 8.29, 25.02], [-11.51, 0.29, 24.76], [-8.7, 0.59, 24.26], [-9.41, 8.81, 23.0], [-13.35, 0.81, 22.35], [-12.82, 9.69, 22.48], [-5.59, 6.67, 33.12], [-11.77, 7.09, 32.9], [-8.95, 7.53, 32.43], [-7.77, 5.06, 31.23], [-4.94, 5.4, 30.81], [-11.03, 5.87, 30.45], [-8.87, 7.48, 29.15], [-6.58, 5.81, 28.76], [-8.79, 4.04, 28.38], [-11.05, 5.88, 27.07], [-8.23, 6.24, 26.7], [-5.92, 4.57, 26.33], [-8.77, 4.03, 25.0], [-9.83, 6.62, 24.65], [-7.02, 6.98, 24.28], [-5.83, 4.54, 22.97], [-11.54, 7.03, 22.4], [-8.94, 5.41, 22.29], [-2.23, 2.4, 33.12], [-8.41, 2.82, 32.9], [-5.59, 3.26, 32.43], [-4.41, 0.79, 31.23], [-1.58, 1.13, 30.81], [-7.67, 1.6, 30.45], [-5.51, 3.21, 29.15], [-3.22, 1.54, 28.76], [-7.11, 10.44, 28.38], [-7.69, 1.61, 27.09], [-4.86, 1.97, 26.71], [-2.56, 0.34, 26.31], [-7.15, 10.44, 25.04], [-6.5, 2.38, 24.67], [-3.66, 2.75, 24.3], [-2.62, 0.31, 22.86], [-8.13, 2.73, 22.58], [-5.79, 1.11, 22.35], [-13.99, 8.8, 33.12], [-6.73, 9.22, 32.9], [-3.91, 9.66, 32.43], [-2.73, 7.19, 31.23], [-13.34, 7.53, 30.81], [-5.99, 8.0, 30.45], [-3.83, 9.62, 29.15], [-1.54, 7.95, 28.76], [-3.74, 6.17, 28.38], [-6.02, 8.02, 27.11], [-3.18, 8.4, 26.71], [-14.33, 6.72, 26.3], [-3.75, 6.18, 25.09], [-4.83, 8.83, 24.73], [-1.99, 9.22, 24.28], [-14.37, 6.78, 22.95], [-6.55, 9.14, 22.6], [-4.13, 7.52, 22.51], [-10.63, 4.53, 33.12], [-3.37, 4.95, 32.9], [-13.99, 5.39, 32.43], [-12.82, 2.92, 31.23], [-9.98, 3.26, 30.81], [-2.63, 3.73, 30.45], [-13.91, 5.35, 29.15], [-11.62, 3.68, 28.76], [-0.38, 1.9, 28.38], [-2.64, 3.74, 27.07], [-13.26, 4.1, 26.69], [-10.96, 2.47, 26.32], [-0.39, 1.93, 24.95], [-1.43, 4.52, 24.58], [-12.06, 4.87, 24.26], [-10.94, 2.37, 22.93], [-3.06, 5.0, 22.68], [-0.78, 3.44, 22.05]], "largest_force_eV_per_A": 0.022}, "notes_on_the_results": {"warnings": ["The joined cell has rearranged, moving an atom of Al in Zr₃AlN by 2.3 Å, and another search could end elsewhere."]}, "run_times": ["structure search with the learned potential PET-MAD and D3 (210 atoms): 482 s on 16 vCPUs (AMD EPYC).", "r²SCAN+rVV10 relaxation of a slab in our DFT code, 7 runs (90 to 210 atoms): 93 to 661 s each on 16 vCPUs (Intel Xeon).", "r²SCAN+rVV10 single point of a slab in our DFT code, 3 runs (210 atoms): 345 to 476 s each on 60 vCPUs (AMD EPYC, Intel Xeon).", "r²SCAN+rVV10 single point of a slab in our DFT code, 4 runs (90 to 120 atoms): 95 to 224 s each on 16 vCPUs (AMD EPYC, Intel Xeon)."]}